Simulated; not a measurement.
{"formula": "MgTiTeO6", "space_group": "P-31c", "property": "band gap", "method": {"name": "HSE06, without phonons or spin–orbit coupling, but for the values that name the coupling", "program": "dft"}, "notes": ["HSE06's band edges were sought on its k-mesh, at points where the ground state's bands lie at or near their edges, and where its own levels pointed to a narrower gap. So a place that symmetry doesn't fix is usually taken from those bands, and is only rough.", "The change that spin–orbit coupling makes to the gap is from HSE06 made self-consistent with it.", "Coordinates of k are in the reciprocal axes of the conventional cell."], "caution": "The crystal's structure or ground state is in some doubt; see the notes after the results.", "values": {"band_gap_eV": 4.23, "gap_type": "indirect", "valence_top_at": "near k = (0.25, 0, 0)", "conduction_bottom_at": "Γ", "least_direct_gap_eV": 4.29, "least_direct_gap_at": "Γ", "band_gap_with_spin_orbit_eV": 4.24, "least_direct_gap_with_spin_orbit_eV": 4.29}, "structure": {"cell": {"a": 5.071, "c": 9.041}, "sites": [["Mg", "2b", 0, 0, 0], ["Ti", "2c", "1/3", "2/3", 0.25], ["Te", "2d", "2/3", "1/3", 0.25], ["O", "12i", 0.0061, 0.3578, 0.6343]], "relaxed_in": "r²SCAN", "starting_structure": "a calculated one from the Alexandria database"}, "ground_state": {"method": "r²SCAN", "program": "dft", "energy_above_hull_meV_per_atom": 54, "band_gap_eV": 3.01, "band_gap_with_spin_orbit_eV": 3.01, "magnetic_order": "none"}, "notes_on_the_results": {"notes": ["The remaining notes are on the crystal's structure and ground state.", "The crystal lies 54 meV per atom above another structure of this formula, one from our own calculations in space group P4_2nm."], "on_the_method": {"known_error": "In our tests on 35 oxides of early transition metals to which it gave over 4 eV, HSE06's gap was always wider than the measured one, mostly an edge of absorption, by 1.0 eV on average."}}, "run_times": {"this_property": ["HSE06 single point with band energies, 2 runs (18 atoms, 32 k-points): 22 s (bands at 1 k-point) and 25 s (bands at 4 k-points) on 16 vCPUs (AMD EPYC).", "HSE06+SOC single point with band energies (18 atoms, 32 k-points, bands at 1 k-point): 2.5 min on 16 vCPUs (AMD EPYC).", "Together these used 53 vCPU-minutes."]}}